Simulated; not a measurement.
{"formula": "Pd3Cu13", "space_group": "Amm2", "property": "relaxed structure and formation energy", "method": {"name": "r²SCAN", "program": "dft", "known_error": "On alloys and other crystals with few anions or none in our tests, it missed measured formation enthalpies by 0.05 eV per atom and volumes by 1.5% on average. Its competing phases and elements may have used any of our builds. Put on one zero, their energies agreed within 0.13 meV per atom in nine of ten, but about one magnetic run in fifty ended in another state."}, "notes": ["A learned potential took the relaxation's first steps, and DFT finished it. No distortion of lower symmetry was looked for, except any that an order of spins or orbitals brings, so the crystal may be unstable against one.", "The hull is built from a list of measured and predicted phases of these elements, in the same method. Most of those were relaxed by a learned potential and then loosely by DFT, which in a few left the potential's cell as it was.", "In our tests the cohesive energies of 22 transition metals missed by 0.4 eV per atom on average, and a compound carries its elements' errors in proportion.", "The states at the Fermi level are averaged over about 0.1 eV.", "A label such as Pd1 counts that element's sites, in the structure's order.", "The formation energy is relative to fcc Pd (ferromagnetic in r²SCAN, unlike the real metal; the moments lower that metal by about 10 meV per Pd atom) and fcc Cu.", "Our list of phases has no other structure of this formula, so none was compared."], "values": {"formation_energy_eV_per_atom": -0.063, "energy_above_hull_meV_per_atom": 13, "cohesive_energy_eV_per_atom": 4.0, "band_gap_eV": 0.0, "states_at_fermi_level_per_eV_per_atom": 0.29, "unenhanced_sommerfeld_coefficient_mJ_per_K2_per_mol_of_atoms": 0.69, "density_g_per_cm3": 9.77, "volume_Å3_per_atom": 12.17, "magnetic_order": "none", "dimensions_of_bonding": 3, "is_polar": true, "nearest_neighbours_Å": {"Cu–Cu": 2.5, "Pd–Cu": 2.54}, "neighbours": {"Pd1": "10 Cu at 2.54 to 2.62 Å and 2 Pd at 2.71 Å [cuboctahedron]", "Pd2": "11 Cu at 2.56 to 2.63 Å and 1 Pd at 2.71 Å [cuboctahedron]", "Cu1, Cu2 and Cu6": "10 Cu at 2.50 to 2.66 Å and 2 Pd at 2.57 to 2.63 Å [cuboctahedron]", "Cu3": "10 Cu at 2.50 to 2.66 Å and 2 Pd at 2.58 Å [cuboctahedron]", "Cu4": "11 Cu at 2.51 to 2.62 Å and 1 Pd at 2.58 Å [cuboctahedron]", "Cu5": "8 Cu at 2.53 to 2.65 Å and 4 Pd (1 at 2.54, 2 at 2.61 and 1 at 2.62 Å) [cuboctahedron]", "Cu7": "9 Cu at 2.54 to 2.65 Å and 3 Pd (1 at 2.56, 1 at 2.59 and 1 at 2.61 Å) [cuboctahedron]"}, "lowest_mixture_of_other_formulas": [{"formula": "PdCu3", "space_group": "P4/mmm", "share_of_atoms": 0.75, "formation_energy_eV_per_atom": -0.102, "structure_is_from": "the Materials Project"}, {"formula": "Cu", "share_of_atoms": 0.25}], "energy_above_that_mixture_meV_per_atom": 13}, "structure": {"cell": {"a": 7.295, "b": 7.218, "c": 7.394}, "sites": [["Pd", "2a", 0, 0, 0], ["Pd", "4c", 0.257, 0, 0.2648], ["Cu", "2a", 0, 0, 0.5149], ["Cu", "2b", 0.5, 0, 0.0045], ["Cu", "2b", 0.5, 0, 0.5181], ["Cu", "4c", 0.2527, 0, 0.7557], ["Cu", "4d", 0, 0.2485, 0.7561], ["Cu", "4e", 0.5, 0.2417, 0.7611], ["Cu", "8f", 0.2545, 0.2492, 0.5112]], "relaxed_in": "r²SCAN", "before_relaxation": {"source": "a calculated one from the Alexandria database", "space_group": "Amm2", "cell": {"a": 7.547, "b": 7.118, "c": 7.532}, "sites": [["Pd", "2a", 0, 0, 0], ["Pd", "4c", 0.2558, 0, 0.2621], ["Cu", "2a", 0, 0, 0.5099], ["Cu", "2b", 0.5, 0, 0.0069], ["Cu", "2b", 0.5, 0, 0.513], ["Cu", "4c", 0.2517, 0, 0.7558], ["Cu", "4d", 0, 0.2474, 0.7539], ["Cu", "4e", 0.5, 0.2407, 0.76], ["Cu", "8f", 0.2542, 0.2489, 0.5096]]}}, "notes_on_the_results": {"notes": ["The relaxed crystal is itself among the listed phases, one from Alexandria.", "No lower state came from starting with parallel spins."]}, "run_times": {"relaxation_and_ground_state": ["The learned potential PET-MAD, first guess at the structure, which DFT may not use (16 atoms): 17 s on 4 vCPUs (Intel Xeon).", "r²SCAN single point, 5 runs (16 atoms): from 22 s (60 k-points, spin-polarised) to 99 s (192 k-points, spin-polarised, light settings) on 4 vCPUs (Intel Xeon), summing to 5.0 min.", "r²SCAN relaxation (16 atoms, 192 k-points, 5 steps): 42 s on 4 vCPUs (Intel Xeon 6975P-C).", "r²SCAN relaxation (16 atoms, 500 k-points, 5 steps): 5 s on one H100 GPU.", "r²SCAN single point with band energies (16 atoms, 256 k-points, bands at 222 k-points): 28 s on 16 vCPUs (AMD EPYC).", "Together these used 31 vCPU-minutes and 5 s of an H100."]}}